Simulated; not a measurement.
{"formula": "NaErS2", "space_group": "R-3m", "property": "band gap under pressure", "method": {"name": "r²SCAN, from cells of slightly less and more volume with the shape and atoms relaxed, at 0 K", "program": "our DFT code", "known_error": "In our tests of r²SCAN on nine mostly stiff crystals without moments, the gap's dE/d ln V was on average 1.0 eV from the measured one and its dE/dP 7 meV per GPa, though a soft crystal's error per GPa can be many times that; none of those tests used our PAW files with 4f in the core."}, "notes": ["With 4f held in the core, the band edges are those of the other electrons, and the real crystal may have a 4f level between them.", "The remaining notes are on the crystal's structure and ground state.", "Er is calculated as trivalent, with its 4f electrons held in the core, so their moment and levels are left out. Its PAW file is pslibrary's, regenerated with an added f projector that was set by agreement with VASP.", "The gap in r²SCAN is usually too narrow, but the 4f levels that are left out, above all Pr's and Tb's, can really lie inside a wide gap, and make the real one narrower still."], "caution": "The crystal's structure or ground state is in some doubt; see the notes after the results.", "structure": {"cell": {"a": 3.931, "c": 19.821}, "sites": [["Na", "3a", 0, 0, 0], ["Er", "3b", 0, 0, 0.5], ["S", "6c", 0, 0, 0.2421]], "relaxed_in": "r²SCAN", "starting_structure": "a measured one from the Crystallography Open Database"}, "values": {"gap_slope_with_pressure_meV_per_GPa": -45.8, "gap_slope_with_log_volume_eV": 2.3, "least_direct_gap_slope_with_log_volume_eV": 1.57, "hydrostatic_bulk_modulus_GPa": 50.2}, "ground_state": {"method": "r²SCAN", "program": "our DFT code", "energy_above_hull_meV_per_atom": 0, "band_gap_eV": 2.71, "magnetic_order_without_4f_moments": "none"}, "notes_on_the_results": {"notes": ["With 2% less and more volume (steps of 0.02 in ln V), and the shape and atoms relaxed, the pressure changes by +1.05 and −0.95 GPa, which is a bulk modulus of 50.2 GPa. Each 1% of volume changes a by 0.25% and c by 0.49%.", "The r²SCAN gap changes by −47 meV when squeezed and by +45 meV when stretched, so dE/d ln V is 2.30 eV and dE/dP is −45.8 meV per GPa.", "The least direct gap changes by −32 meV when squeezed and by +31 meV when stretched, so its dE/d ln V is 1.57 eV and its dE/dP is −31.3 meV per GPa.", "The remaining notes are on the crystal's structure and ground state.", "Learned potentials relaxed some other structures of this formula and put them higher, and DFT didn't calculate them, so one may still be lower."]}, "run_times": {"this_property": ["Our DFT code, r²SCAN relaxation in a fixed cell, 5 runs (4 atoms, 500 k-points): from 7 s to 10 s (both of those: 2 steps) on 4 vCPUs (AMD EPYC), summing to 41 s.", "Our DFT code, r²SCAN single point with band energies, 3 runs (4 atoms, 108 k-points, bands at 46 k-points): 5 to 6 s each on 4 vCPUs (AMD EPYC), summing to 16 s.", "Together these used 3.8 vCPU-minutes."]}}